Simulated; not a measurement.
{"material": "amorphous HfSrO₃ on InGaP₂", "family": "amorphous insulators on silicon, germanium and other cubic channels", "design": {"channel": "InGaP2", "host": "Hf", "guest": "Sr", "share": 0.5, "nitrogen": 0}, "what": "one periodic stack of amorphous HfSrO₃ and InGaP₂(001), with two interfaces", "formula": "Ga24Hf25In24Sr25O87P40", "method": "A stack is periodic, with two abrupt interfaces on InGaP₂(001), and has no native oxide, interlayer, hydrogen or fixed charge. Both of the channel's faces end in Ga and In. The insulator has just enough extra anions to take the electrons of the faces' cut bonds. The channel is an unstrained, ordered cell of eight atoms, and not a random alloy. The insulator was melted and quenched between the faces by the learned potential PET-MAD, with every mass set to 25 u, under restraints that keep the channel whole, its back bonds free of anions, the anions apart and the film unpolarised. Then r²SCAN relaxed it for up to about eight steps at one k-point, with the channel's inner planes held, and lined up the two sides by the potentials at their atoms. The insulator's edges are medians over 6 cells of the glass alone, which PET-MAD quenched and r²SCAN relaxed. They are from PBE0 with 1/ε∞ of exact exchange, in one snapshot of PET-MAD's zero-point and 300 K vibrations. The channel's edges are HSE06's at r²SCAN's lattice, with the valence edge raised as spin–orbit coupling raises r²SCAN's. The code is our DFT code, but for the channel's lattice and spin–orbit shift and the glass's ε∞, which are VASP's.", "check_against_measurements": {"summary": "This method failed its check, against internal photoemission from one group on 12 channels and photoemission from seven groups on silicon. Between channels, a change in the insulator's conduction edge over the channel's valence edge was 0.68 eV off (root mean square), where 0.5 was allowed and predicting no change gives 0.70. A change of insulator was 0.69 eV off for electrons, against 0.64, and 0.87 for holes, against 0.92. Without silica, both were about twice as far off as predicting no change. Against internal photoemission, the conduction edges of insulators other than silica lay 0.5 eV too low on silicon, on average, and 0.5 eV too high on germanium. Barriers for holes were 0.7 eV too high on average, and Al₂O₃'s and HfO₂'s on silicon 0.9 to 2.3 eV too high. Nine of the alloy channels weren't compared, SiGe among them. The channel's gap, which the barrier for electrons subtracts, is unchecked, as are the density, the permittivity and the bonds.", "properties": {}}, "caveats": ["The potential feels no long-range field, and it sets where the ions near the interface end up, and so the interface's dipole. Melting eight pairs again in r²SCAN moved their mean barriers by up to 0.7 eV, and the standard errors leave that out.", "A stack has a gap if r²SCAN gives it over 0.3 eV at its one k-point. The others are averaged in, and the mean is unsound if they are the majority.", "By our own rule, a cell is partly crystallised if its cations' strongest Bragg peak is over half a perfect crystal's. Glassy ones have 0.15 to 0.4 of it, and some lie between.", "The hybrid's gaps of these glasses can miss those of real films by about 2 eV either way. Silica's is 9.9 eV against a measured 8.9 (Afanas'ev and Stesmans, 2000)."], "this_stack": {"electron_barrier_ev": 1.348, "hole_barrier_ev": 2.55, "r2scan_gap_at_one_k_point_ev": 1.88}, "mean_of_all_stacks": {"electron_barrier_ev": 1.654, "hole_barrier_ev": 2.245, "percent_with_a_gap": 100.0}, "partly_crystallised": false, "strongest_bragg_peak_of_the_cations": 0.258, "mean_atom_of_the_channel_faces": {"bonds_to_insulator_anions": 2.125, "bonds_to_insulator_cations": 0.062, "bonds_along_the_face": 0.0, "share_with_under_four_bonds": 0.0}, "largest_force_left_ev_angstrom": 0.098, "quench_ps": 13.8, "structure_from_learned_potential": {"lattice_angstrom": [[11.355, 0.0, 0.0], [0.0, 11.355, 0.0], [0.0, 0.0, 33.262]], "sites_fractional": [["Ga", 0.9754, 0.0168, 0.4229], ["In", 0.2278, 0.2634, 0.4387], ["Ga", 0.0031, 0.5256, 0.4159], ["In", 0.2485, 0.7649, 0.4402], ["Ga", 0.4867, 0.9837, 0.4231], ["In", 0.7889, 0.29, 0.4176], ["Ga", 0.4838, 0.4743, 0.4354], ["In", 0.763, 0.801, 0.427], ["P", 0.1209, 0.3808, 0.3839], ["P", 0.3726, 0.1329, 0.3913], ["P", 0.1101, 0.8783, 0.3902], ["P", 0.3832, 0.6273, 0.3933], ["P", 0.6088, 0.3777, 0.387], ["P", 0.8842, 0.1376, 0.3756], ["P", 0.6105, 0.8787, 0.3796], ["P", 0.8719, 0.6478, 0.3826], ["Ga", 0.0093, 0.2579, 0.339], ["In", 0.2471, 0.0007, 0.3447], ["Ga", 0.0043, 0.757, 0.3421], ["In", 0.26, 0.508, 0.3435], ["Ga", 0.4962, 0.2464, 0.344], ["In", 0.7482, 0.0021, 0.3389], ["Ga", 0.495, 0.7433, 0.3433], ["In", 0.7459, 0.5045, 0.342], ["P", 0.1144, 0.125, 0.2987], ["P", 0.3856, 0.375, 0.2987], ["P", 0.1144, 0.625, 0.2987], ["P", 0.3856, 0.875, 0.2987], ["P", 0.6144, 0.125, 0.2987], ["P", 0.8856, 0.375, 0.2987], ["P", 0.6144, 0.625, 0.2987], ["P", 0.8856, 0.875, 0.2987], ["Ga", 0.0, 0.0, 0.256], ["In", 0.25, 0.25, 0.256], ["Ga", 0.0, 0.5, 0.256], ["In", 0.25, 0.75, 0.256], ["Ga", 0.5, 0.0, 0.256], ["In", 0.75, 0.25, 0.256], ["Ga", 0.5, 0.5, 0.256], ["In", 0.75, 0.75, 0.256], ["P", 0.1144, 0.375, 0.2134], ["P", 0.3856, 0.125, 0.2134], ["P", 0.1144, 0.875, 0.2134], ["P", 0.3856, 0.625, 0.2134], ["P", 0.6144, 0.375, 0.2134], ["P", 0.8856, 0.125, 0.2134], ["P", 0.6144, 0.875, 0.2134], ["P", 0.8856, 0.625, 0.2134], ["Ga", 0.0, 0.25, 0.1707], ["In", 0.25, 0.0, 0.1707], ["Ga", 0.0, 0.75, 0.1707], ["In", 0.25, 0.5, 0.1707], ["Ga", 0.5, 0.25, 0.1707], ["In", 0.75, 0.0, 0.1707], ["Ga", 0.5, 0.75, 0.1707], ["In", 0.75, 0.5, 0.1707], ["P", 0.1144, 0.125, 0.128], ["P", 0.3856, 0.375, 0.128], ["P", 0.1144, 0.625, 0.128], ["P", 0.3856, 0.875, 0.128], ["P", 0.6144, 0.125, 0.128], ["P", 0.8856, 0.375, 0.128], ["P", 0.6144, 0.625, 0.128], ["P", 0.8856, 0.875, 0.128], ["Ga", 0.999, 0.9984, 0.0859], ["In", 0.2579, 0.243, 0.0866], ["Ga", 0.0073, 0.496, 0.0851], ["In", 0.2611, 0.7371, 0.083], ["Ga", 0.5047, 0.9911, 0.0847], ["In", 0.7579, 0.242, 0.0853], ["Ga", 0.5057, 0.5011, 0.0833], ["In", 0.7502, 0.7455, 0.0802], ["P", 0.1361, 0.3755, 0.0433], ["P", 0.3927, 0.1172, 0.0434], ["P", 0.1228, 0.8763, 0.0467], ["P", 0.3911, 0.612, 0.0342], ["P", 0.6257, 0.372, 0.0431], ["P", 0.8889, 0.1161, 0.0405], ["P", 0.6027, 0.8672, 0.0363], ["P", 0.8932, 0.6069, 0.0385], ["Ga", 0.0315, 0.2378, 0.0063], ["In", 0.249, 0.0017, 0.0018], ["Ga", 0.9996, 0.7639, 0.0069], ["In", 0.2976, 0.4429, 0.9929], ["Ga", 0.5181, 0.2344, 0.004], ["In", 0.732, 0.0033, 0.9962], ["Ga", 0.4682, 0.7606, 0.9864], ["In", 0.7896, 0.4397, 0.9971], ["Sr", 0.5979, 0.5208, 0.8075], ["Hf", 0.6505, 0.3616, 0.5604], ["O", 0.7683, 0.2186, 0.8717], ["Sr", 0.5752, 0.6752, 0.6249], ["O", 0.2081, 0.6076, 0.7695], ["O", 0.7723, 0.4334, 0.5209], ["Hf", 0.227, 0.6632, 0.6333], ["Sr", 0.3898, 0.5603, 0.5273], ["O", 0.6677, 0.9424, 0.5336], ["O", 0.5514, 0.697, 0.9415], ["O", 0.901, 0.0474, 0.5225], ["O", 0.1225, 0.1783, 0.6428], ["O", 0.0735, 0.637, 0.449], ["Sr", 0.1261, 0.4324, 0.7997], ["Hf", 0.3967, 0.0302, 0.8496], ["O", 0.9949, 0.9434, 0.893], ["Hf", 0.5284, 0.8647, 0.5044], ["Sr", 0.5152, 0.2307, 0.7291], ["O", 0.6353, 0.1601, 0.974], ["O", 0.1297, 0.1381, 0.9734], ["O", 0.0455, 0.7408, 0.9522], ["Hf", 0.8228, 0.6771, 0.7223], ["Sr", 0.1543, 0.3781, 0.5686], ["O", 0.2522, 0.7096, 0.855], ["O", 0.3384, 0.8557, 0.9732], ["O", 0.3338, 0.2687, 0.6905], ["O", 0.2833, 0.3674, 0.8439], ["O", 0.4392, 0.398, 0.7712], ["O", 0.2303, 0.0684, 0.8632], ["O", 0.8923, 0.3884, 0.6529], ["O", 0.4546, 0.9493, 0.7278], ["O", 0.9301, 0.3318, 0.9737], ["O", 0.4637, 0.1926, 0.8662], ["O", 0.8244, 0.7033, 0.9059], ["Hf", 0.2932, 0.9928, 0.754], ["O", 0.1383, 0.0932, 0.7519], ["Hf", 0.413, 0.9049, 0.6709], ["O", 0.5842, 0.896, 0.652], ["O", 0.4494, 0.6737, 0.7816], ["O", 0.5394, 0.4839, 0.6658], ["Sr", 0.9002, 0.1833, 0.6218], ["O", 0.7341, 0.6403, 0.7694], ["Hf", 0.2212, 0.8564, 0.5422], ["O", 0.5694, 0.5256, 0.4805], ["Sr", 0.5912, 0.8332, 0.7805], ["O", 0.6443, 0.7041, 0.8527], ["O", 0.2093, 0.2213, 0.5], ["Sr", 0.5916, 0.2996, 0.9153], ["Hf", 0.7634, 0.9258, 0.6586], ["O", 0.5938, 0.994, 0.8337], ["O", 0.9932, 0.2544, 0.544], ["O", 0.1356, 0.9367, 0.4953], ["O", 0.9391, 0.3173, 0.8013], ["O", 0.4194, 0.318, 0.9683], ["Sr", 0.886, 0.6045, 0.6037], ["O", 0.7675, 0.8417, 0.7158], ["O", 0.3924, 0.9303, 0.536], ["Hf", 0.7049, 0.4205, 0.6651], ["Hf", 0.6604, 0.5914, 0.9011], ["Hf", 0.1131, 0.6922, 0.7249], ["O", 0.0346, 0.4876, 0.5221], ["O", 0.671, 0.3074, 0.6169], ["Hf", 0.6983, 0.1314, 0.8252], ["O", 0.3795, 0.7309, 0.6669], ["O", 0.3653, 0.1421, 0.7851], ["Sr", 0.874, 0.2401, 0.7374], ["Sr", 0.3349, 0.542, 0.888], ["O", 0.2106, 0.4589, 0.9387], ["Hf", 0.1869, 0.1875, 0.6993], ["Hf", 0.9014, 0.8422, 0.9298], ["Sr", 0.3957, 0.547, 0.7211], ["O", 0.3975, 0.0202, 0.6254], ["O", 0.012, 0.2573, 0.884], ["Hf", 0.2979, 0.7364, 0.7995], ["O", 0.8084, 0.2266, 0.4755], ["Sr", 0.9513, 0.9564, 0.7406], ["O", 0.6624, 0.7572, 0.4759], ["Hf", 0.0342, 0.6549, 0.5077], ["Sr", 0.6069, 0.8721, 0.8979], ["Sr", 0.865, 0.664, 0.8327], ["Sr", 0.036, 0.0943, 0.8368], ["Hf", 0.2438, 0.0884, 0.61], ["O", 0.3072, 0.222, 0.583], ["O", 0.4126, 0.8642, 0.4535], ["O", 0.975, 0.5654, 0.7142], ["O", 0.8321, 0.0765, 0.7913], ["Sr", 0.8929, 0.1492, 0.9303], ["O", 0.5323, 0.4836, 0.8809], ["O", 0.2033, 0.8358, 0.7541], ["O", 0.9117, 0.4169, 0.4447], ["O", 0.112, 0.7586, 0.671], ["Sr", 0.4082, 0.37, 0.626], ["O", 0.8375, 0.9589, 0.4492], ["Hf", 0.7418, 0.0721, 0.4971], ["O", 0.7345, 0.4694, 0.9393], ["O", 0.7573, 0.5909, 0.6732], ["Sr", 0.5781, 0.0501, 0.5888], ["O", 0.081, 0.5298, 0.6215], ["O", 0.2668, 0.0167, 0.6909], ["O", 0.4836, 0.3789, 0.5544], ["O", 0.6485, 0.194, 0.5355], ["O", 0.8188, 0.7915, 0.6271], ["O", 0.5764, 0.0298, 0.4684], ["O", 0.0039, 0.5037, 0.8571], ["O", 0.3126, 0.5417, 0.598], ["Sr", 0.42, 0.2115, 0.5118], ["O", 0.7688, 0.9681, 0.9337], ["Sr", 0.868, 0.8766, 0.5612], ["Hf", 0.0743, 0.0951, 0.5108], ["O", 0.4114, 0.9261, 0.8933], ["Hf", 0.8933, 0.3645, 0.8546], ["O", 0.26, 0.8008, 0.5984], ["O", 0.6796, 0.5465, 0.5765], ["O", 0.6025, 0.2482, 0.7979], ["O", 0.8575, 0.6739, 0.519], ["O", 0.1476, 0.0197, 0.5671], ["O", 0.6983, 0.3224, 0.7119], ["Hf", 0.046, 0.4562, 0.6759], ["Hf", 0.9139, 0.356, 0.5025], ["Hf", 0.6823, 0.6167, 0.515], ["O", 0.3642, 0.9075, 0.8041], ["O", 0.2352, 0.7098, 0.503], ["O", 0.8803, 0.8637, 0.9904], ["O", 0.0761, 0.3199, 0.7139], ["O", 0.374, 0.3783, 0.4608], ["O", 0.2027, 0.5517, 0.6891], ["O", 0.0519, 0.1321, 0.4519], ["O", 0.0587, 0.761, 0.5541], ["Hf", 0.4137, 0.2859, 0.8159], ["O", 0.5429, 0.712, 0.5395], ["O", 0.9662, 0.7503, 0.7545], ["Sr", 0.2124, 0.862, 0.9076], ["Sr", 0.222, 0.2471, 0.9103], ["Sr", 0.0087, 0.5284, 0.9324], ["O", 0.7626, 0.4879, 0.8556], ["O", 0.8667, 0.058, 0.6855], ["O", 0.7731, 0.0257, 0.6095]]}, "structure_after_r2scan": {"lattice_angstrom": [[11.355, 0.0, 0.0], [0.0, 11.355, 0.0], [0.0, 0.0, 33.262]], "sites_fractional": [["Ga", 0.9716, 0.0124, 0.4194], ["In", 0.2386, 0.2654, 0.4382], ["Ga", 0.002, 0.527, 0.4184], ["In", 0.24, 0.7838, 0.4468], ["Ga", 0.4897, 0.9781, 0.4246], ["In", 0.7855, 0.2863, 0.4176], ["Ga", 0.4854, 0.4763, 0.4358], ["In", 0.7632, 0.7947, 0.427], ["P", 0.1207, 0.3818, 0.3855], ["P", 0.3762, 0.1295, 0.3918], ["P", 0.1078, 0.874, 0.3892], ["P", 0.3795, 0.6327, 0.3955], ["P", 0.607, 0.3762, 0.3872], ["P", 0.8819, 0.1389, 0.3741], ["P", 0.6095, 0.8734, 0.38], ["P", 0.8733, 0.6454, 0.3824], ["Ga", 0.0104, 0.2594, 0.3392], ["In", 0.2469, 0.9992, 0.3451], ["Ga", 0.0039, 0.7545, 0.3413], ["In", 0.2612, 0.5096, 0.3448], ["Ga", 0.4961, 0.2451, 0.3438], ["In", 0.7455, 0.999, 0.3392], ["Ga", 0.4917, 0.7403, 0.3438], ["In", 0.7451, 0.5024, 0.3423], ["P", 0.1144, 0.125, 0.2987], ["P", 0.3856, 0.375, 0.2987], ["P", 0.1144, 0.625, 0.2987], ["P", 0.3856, 0.875, 0.2987], ["P", 0.6144, 0.125, 0.2987], ["P", 0.8856, 0.375, 0.2987], ["P", 0.6144, 0.625, 0.2987], ["P", 0.8856, 0.875, 0.2987], ["Ga", 0.0, 0.0, 0.256], ["In", 0.25, 0.25, 0.256], ["Ga", 0.0, 0.5, 0.256], ["In", 0.25, 0.75, 0.256], ["Ga", 0.5, 0.0, 0.256], ["In", 0.75, 0.25, 0.256], ["Ga", 0.5, 0.5, 0.256], ["In", 0.75, 0.75, 0.256], ["P", 0.1144, 0.375, 0.2134], ["P", 0.3856, 0.125, 0.2134], ["P", 0.1144, 0.875, 0.2134], ["P", 0.3856, 0.625, 0.2134], ["P", 0.6144, 0.375, 0.2134], ["P", 0.8856, 0.125, 0.2134], ["P", 0.6144, 0.875, 0.2134], ["P", 0.8856, 0.625, 0.2134], ["Ga", 0.0, 0.25, 0.1707], ["In", 0.25, 0.0, 0.1707], ["Ga", 0.0, 0.75, 0.1707], ["In", 0.25, 0.5, 0.1707], ["Ga", 0.5, 0.25, 0.1707], ["In", 0.75, 0.0, 0.1707], ["Ga", 0.5, 0.75, 0.1707], ["In", 0.75, 0.5, 0.1707], ["P", 0.1144, 0.125, 0.128], ["P", 0.3856, 0.375, 0.128], ["P", 0.1144, 0.625, 0.128], ["P", 0.3856, 0.875, 0.128], ["P", 0.6144, 0.125, 0.128], ["P", 0.8856, 0.375, 0.128], ["P", 0.6144, 0.625, 0.128], ["P", 0.8856, 0.875, 0.128], ["Ga", 0.998, 0.999, 0.0862], ["In", 0.2569, 0.2436, 0.0871], ["Ga", 0.0059, 0.4974, 0.0854], ["In", 0.2599, 0.7381, 0.0833], ["Ga", 0.5046, 0.9907, 0.0846], ["In", 0.7562, 0.2434, 0.0854], ["Ga", 0.5052, 0.5022, 0.0836], ["In", 0.7491, 0.7464, 0.08], ["P", 0.1338, 0.3762, 0.0442], ["P", 0.3903, 0.1168, 0.0441], ["P", 0.1205, 0.8763, 0.0468], ["P", 0.3912, 0.6148, 0.0348], ["P", 0.6231, 0.3734, 0.0432], ["P", 0.8868, 0.1159, 0.0409], ["P", 0.6011, 0.8672, 0.0356], ["P", 0.8925, 0.6082, 0.0384], ["Ga", 0.0296, 0.2373, 0.0077], ["In", 0.2458, 0.0029, 0.0025], ["Ga", 0.996, 0.7667, 0.0065], ["In", 0.2973, 0.4432, 0.9957], ["Ga", 0.5143, 0.2346, 0.0049], ["In", 0.7303, 0.0061, 0.9958], ["Ga", 0.4642, 0.7632, 0.9861], ["In", 0.7901, 0.4391, 0.9978], ["Sr", 0.5884, 0.5219, 0.8083], ["Hf", 0.6465, 0.3522, 0.5604], ["O", 0.7702, 0.2264, 0.8729], ["Sr", 0.5419, 0.6644, 0.6209], ["O", 0.2015, 0.6055, 0.7687], ["O", 0.7731, 0.4276, 0.5229], ["Hf", 0.222, 0.677, 0.6345], ["Sr", 0.3929, 0.5509, 0.5258], ["O", 0.6757, 0.9374, 0.5358], ["O", 0.5369, 0.692, 0.9402], ["O", 0.9108, 0.0252, 0.519], ["O", 0.1199, 0.1449, 0.6398], ["O", 0.0618, 0.6388, 0.454], ["Sr", 0.1427, 0.4579, 0.8168], ["Hf", 0.4036, 0.0237, 0.849], ["O", 0.9986, 0.9528, 0.8944], ["Hf", 0.5376, 0.8588, 0.5065], ["Sr", 0.5138, 0.2522, 0.7236], ["O", 0.6306, 0.1606, 0.9752], ["O", 0.128, 0.1395, 0.9746], ["O", 0.0426, 0.7447, 0.9518], ["Hf", 0.8097, 0.6725, 0.7209], ["Sr", 0.1553, 0.3386, 0.5611], ["O", 0.246, 0.6942, 0.8543], ["O", 0.3343, 0.8584, 0.9726], ["O", 0.3096, 0.2745, 0.6912], ["O", 0.2983, 0.3544, 0.8488], ["O", 0.4362, 0.3951, 0.7723], ["O", 0.243, 0.0739, 0.8672], ["O", 0.8843, 0.4135, 0.6439], ["O", 0.4488, 0.9386, 0.7287], ["O", 0.93, 0.3312, 0.9748], ["O", 0.496, 0.1818, 0.8624], ["O", 0.8134, 0.7183, 0.9044], ["Hf", 0.2884, 0.99, 0.754], ["O", 0.1331, 0.0945, 0.7525], ["Hf", 0.4134, 0.9027, 0.6711], ["O", 0.5839, 0.8826, 0.6522], ["O", 0.4412, 0.6713, 0.7809], ["O", 0.5241, 0.4433, 0.6713], ["Sr", 0.8923, 0.1848, 0.6378], ["O", 0.7292, 0.6265, 0.7685], ["Hf", 0.229, 0.8504, 0.5448], ["O", 0.5744, 0.5216, 0.4815], ["Sr", 0.5868, 0.8294, 0.7789], ["O", 0.6374, 0.6991, 0.8515], ["O", 0.2148, 0.2118, 0.4986], ["Sr", 0.5954, 0.2983, 0.9169], ["Hf", 0.7607, 0.9186, 0.6637], ["O", 0.5959, 0.9848, 0.8324], ["O", 0.9969, 0.2357, 0.5359], ["O", 0.1587, 0.9176, 0.4921], ["O", 0.9574, 0.3317, 0.8049], ["O", 0.4145, 0.3168, 0.9692], ["Sr", 0.8807, 0.6012, 0.6053], ["O", 0.7515, 0.8382, 0.7214], ["O", 0.402, 0.9191, 0.54], ["Hf", 0.6976, 0.4175, 0.6619], ["Hf", 0.6654, 0.588, 0.8999], ["Hf", 0.1023, 0.6905, 0.7252], ["O", 0.0376, 0.4742, 0.5216], ["O", 0.6685, 0.2947, 0.616], ["Hf", 0.6907, 0.1329, 0.8284], ["O", 0.3724, 0.7275, 0.669], ["O", 0.3643, 0.1356, 0.7868], ["Sr", 0.8699, 0.2416, 0.746], ["Sr", 0.3593, 0.5751, 0.9009], ["O", 0.2176, 0.4686, 0.9406], ["Hf", 0.1731, 0.1768, 0.6971], ["Hf", 0.9016, 0.8482, 0.9293], ["Sr", 0.3828, 0.5431, 0.7215], ["O", 0.4133, 0.0386, 0.6324], ["O", 0.0192, 0.267, 0.8858], ["Hf", 0.2912, 0.7338, 0.7994], ["O", 0.8092, 0.2177, 0.4748], ["Sr", 0.9418, 0.9511, 0.7478], ["O", 0.6733, 0.7505, 0.4784], ["Hf", 0.0415, 0.6447, 0.5133], ["Sr", 0.6125, 0.8663, 0.8972], ["Sr", 0.8587, 0.665, 0.8304], ["Sr", 0.0511, 0.1106, 0.8369], ["Hf", 0.2479, 0.057, 0.6106], ["O", 0.3055, 0.1971, 0.5828], ["O", 0.4161, 0.862, 0.4567], ["O", 0.9633, 0.571, 0.7072], ["O", 0.8346, 0.0817, 0.7984], ["Sr", 0.9037, 0.1485, 0.9303], ["O", 0.535, 0.4808, 0.883], ["O", 0.1911, 0.8359, 0.7564], ["O", 0.9071, 0.4144, 0.4444], ["O", 0.1106, 0.767, 0.6729], ["Sr", 0.3884, 0.3646, 0.6249], ["O", 0.8332, 0.9575, 0.4463], ["Hf", 0.7492, 0.06, 0.4965], ["O", 0.7416, 0.4721, 0.9394], ["O", 0.7263, 0.5909, 0.674], ["Sr", 0.5884, 0.0505, 0.5916], ["O", 0.0912, 0.5315, 0.6189], ["O", 0.2632, 0.0121, 0.6919], ["O", 0.4772, 0.3677, 0.5553], ["O", 0.6513, 0.1874, 0.535], ["O", 0.8422, 0.7908, 0.6375], ["O", 0.582, 0.0212, 0.4697], ["O", 0.9949, 0.5141, 0.8641], ["O", 0.3378, 0.575, 0.6011], ["Sr", 0.4243, 0.1951, 0.5131], ["O", 0.7696, 0.9746, 0.9333], ["Sr", 0.8877, 0.8816, 0.5696], ["Hf", 0.0797, 0.0811, 0.507], ["O", 0.4139, 0.9108, 0.8904], ["Hf", 0.8941, 0.3686, 0.8572], ["O", 0.2631, 0.8496, 0.6085], ["O", 0.6711, 0.5352, 0.5788], ["O", 0.612, 0.2454, 0.7933], ["O", 0.8655, 0.6671, 0.5278], ["O", 0.1494, 0.0097, 0.562], ["O", 0.7154, 0.3105, 0.7056], ["Hf", 0.0412, 0.4583, 0.6714], ["Hf", 0.911, 0.3499, 0.5011], ["Hf", 0.6877, 0.6096, 0.5175], ["O", 0.3554, 0.9043, 0.8052], ["O", 0.2381, 0.6989, 0.5068], ["O", 0.8774, 0.8664, 0.99], ["O", 0.0416, 0.299, 0.6993], ["O", 0.3764, 0.3805, 0.4622], ["O", 0.1933, 0.5563, 0.6877], ["O", 0.0592, 0.1156, 0.449], ["O", 0.0795, 0.7493, 0.5618], ["Hf", 0.42, 0.2784, 0.8159], ["O", 0.5467, 0.7048, 0.5405], ["O", 0.9546, 0.7408, 0.7562], ["Sr", 0.2106, 0.8694, 0.907], ["Sr", 0.2303, 0.2561, 0.9139], ["Sr", 0.0146, 0.5286, 0.9365], ["O", 0.7599, 0.4899, 0.8552], ["O", 0.8555, 0.0508, 0.6937], ["O", 0.7812, 0.0213, 0.615]]}, "definitions": "The barrier for holes is the channel's valence edge less the insulator's, and that for electrons is the insulator's conduction edge less the channel's. By our own rule, the glass's valence edge passes over one filled level for every 20 anions, which in oxides usually puts it 0.2 to 0.7 eV under the highest, and with nitrogen can put it further. Its conduction edge passes over up to as many empty levels that are spread over fewer than ten atoms.", "run_times": ["r²SCAN and HSE06 on the channel's crystal in our DFT code (8 atoms): 85 s on 16 vCPUs (Intel Xeon).", "melt, quench and vibrations of the glass with PET-MAD, 6 runs (100 atoms): 870 to 2,480 s each on 4 vCPUs (AMD EPYC, Intel Xeon).", "r²SCAN relaxation of the glass in our DFT code, 6 runs (100 atoms): 321 to 1,198 s each on 16 vCPUs (AMD EPYC, Intel Xeon).", "levels of the glass in our DFT code, once with HSE06 and twice with dielectric-dependent PBE0, 6 runs (100 atoms): 383 to 1,085 s each on 16 vCPUs (AMD EPYC, Intel Xeon).", "melt and quench of the insulator on the channel with PET-MAD, 10 runs (225 atoms): 670 to 1,785 s each on 16 vCPUs (AMD EPYC, Intel Xeon).", "r²SCAN relaxation of the stack in our DFT code, 10 runs (225 atoms): 335 to 938 s each on 16 vCPUs (AMD EPYC, Intel Xeon)."]}